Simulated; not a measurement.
{"formula": "Li3HoSb2", "space_group": "P-3m1", "property": "point defect", "of": {"defect": "Zr on Ho's site"}, "method": {"name": "HSE06 supercell at one k-point, with the atoms held where r²SCAN left them after a search in PBEsol, and corrected for its size", "program": "VASP 6.6.1, with our DFT code for the band gap and the permittivities, and pydefect 0.10.1 for the correction", "known_error": "Twenty donors' levels were 0.13 eV from measured ones on average, but the eight deeper than 0.1 eV were 0.3 off and the worst 1.2; those tests had no host whose gap r²SCAN closes."}, "notes": ["Charges from +1 to −1 were calculated, in a supercell of 54 atoms whose images lie 10.6 Å apart. There, at one mean-value k-point, away from Γ, VASP relaxed ten defect structures with PBEsol, and then, with r²SCAN, the best at each charge that the defect held. A relaxation stops, often at its first step in the second functional, once it is predicted to gain under 4 meV more in the first or 8 meV in the second, and that gain is counted. One that runs out of steps may have up to 50 meV left. The size correction (after Kumagai and Oba) uses a static permittivity of 24 to 27 by axis, from our DFT code's perturbation theory with r²SCAN. That functional gives this crystal next to no gap, so the permittivity is a rough one, from a coarse k-mesh that avoids the points of high symmetry.", "Only the nearest neighbours are listed, so longer bonds may be left out.", "The remaining notes are on the crystal's structure and ground state.", "Ho is calculated as trivalent, with its 4f electrons held in the core, so their moment and levels are left out. Its PAW file is pslibrary's, regenerated with an added f projector that was set by agreement with VASP.", "The ground state's values with spin–orbit coupling are our DFT code's without it, plus the changes that VASP finds in r²SCAN, since our DFT code can't add it with our PAW files that hold 4f electrons in the core."], "caution": "Some of these results are doubtful; see the notes after them.", "values": {"host_band_gap_eV": 0.14, "stable_charges": [0], "transition_levels": []}, "structure": {"cell": {"a": 4.519, "c": 7.15}, "sites": [["Li", "1a", 0, 0, 0], ["Li", "2d", "1/3", "2/3", 0.1478], ["Ho", "1b", 0, 0, 0.5], ["Sb", "2d", "1/3", "2/3", 0.7469]], "relaxed_in": "r²SCAN", "starting_structure": "a calculated one from the Materials Project"}, "ground_state": {"method": "r²SCAN", "program": "our DFT code", "energy_above_hull_meV_per_atom": 0, "magnetic_order_without_4f_moments": "none"}, "notes_on_the_results": {"notes": ["VASP then ran HSE06 on three of the defect's structures and on the perfect cell, with the atoms held. Those are the states that were stable in r²SCAN or might become so, with any other spin that lay lowest in PBEsol but that neither of the two could hold, and the hybrid hasn't tested any other charge. The valence-band top is the perfect cell's highest level, moved by r²SCAN's step from its k-point to the true top, and the gap of 0.1 eV is HSE06's by our DFT code. Spin–orbit coupling is left out, and may narrow that gap by up to a few tenths of an eV. The 4f electrons of Ho are held in the core, so any band edge, level or trapping that they would bring is left out.", "The defect is neutral at every Fermi level, with no level found in the gap. No positive state was found to be stable in the gap (though the crossing (+1/0) lies only 0.01 eV inside the valence band). No negative state was found to be stable in the gap (though the crossing (0/−1) lies only 0.39 eV inside the conduction band).", "Counting from the valence-band top, the study from r²SCAN's energies, in the same gap, has no level in the gap.", "At a charge of 0, with one unpaired electron and 73% of the atoms' spin on one Zr, it has 6 Sb at 3.05 to 3.10 Å and 8 Li at 3.51 to 3.61 Å, where Ho had 6 Sb at 3.15 Å and 8 Li at 3.57 to 3.63 Å.", "Where Zr has a partly filled d or f shell, its levels are less sure, since its structures and spins come from semilocal functionals, and a hybrid too can misplace such a shell. Not every starting structure settled in the search for a distortion that traps an electron at a charge of +1, so a lower state at a charge of 0 may have been missed. At a charge of −1 the extra electrons spread widely from each of the search's usual starting structures that settled in PBEsol, whose conduction band lies too low. So four distorted starting structures were relaxed again at a k-point where that band lies 0.09 eV higher. None gave a settled structure with those electrons localised in the gap. A DX centre isn't ruled out.", "In r²SCAN the crystal's bands meet or nearly do, so its step to the valence-band top is rough.", "The remaining notes are on the crystal's structure and ground state.", "The ground state's bands, in r²SCAN, touch or overlap only slightly, and that functional can close a real gap."]}, "run_times": {"this_property": ["Our DFT code, r²SCAN single point, 2 runs (6 atoms): 8 s (100 k-points) and 14 s (384 k-points) on 4 vCPUs (Intel Xeon).", "Our DFT code, HSE06 single point with band energies (6 atoms, 144 k-points, bands at 3 k-points): 39 s on 16 vCPUs (Intel Xeon).", "Our DFT code, r²SCAN single point with band energies (6 atoms, 196 k-points, bands at 4 k-points): 10 s on 4 vCPUs (Intel Xeon).", "Our DFT code, r²SCAN DFPT permittivity and Born charges with their ground state (6 atoms, 75 k-points): 3.1 min on 4 vCPUs (Intel Xeon).", "Our DFT code, r²SCAN DFPT Γ-point phonons with their ground state (6 atoms, 75 k-points): 7.6 min on 4 vCPUs (Intel Xeon).", "pydefect, finite-size charge corrections, 12 runs: 2 s each on 4 vCPUs, summing to 24 s.", "Its runs, timed or not, include those on the perfect crystal, and the semilocal search for the defect's structures."]}}